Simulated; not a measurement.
{"formula": "Nb9O21(PO4)", "space_group": "C2", "property": "effective masses", "method": {"name": "r²SCAN without spin–orbit coupling or phonons, as the bare bands' conductivity masses, averaged over each edge's carriers at 300 K", "program": "The DFT code and BoltzTraP2 26.3.1", "known_error": "We have no test on bands as narrow as its holes', whose masses depend strongly on the functional, and whose real carriers often hop as small polarons, while in our tests the electrons' masses of 12 semiconductors were 8% off HSE06's."}, "notes": ["A carrier's mass is the harmonic mean over directions.", "The distance to the next band is the least at one k-point, among the states within 0.1 eV of the edge.", "Coordinates of k are in the reciprocal axes of the conventional cell.", "The remaining notes are on the crystal's structure and ground state.", "The gap in r²SCAN is typically 20 to 30% too narrow, by our tests."], "caution": "Some of these results are doubtful; see the notes after them.", "values": {"electron_mass_mₑ": 1.5, "electron_masses_by_direction_mₑ": {"along b": 0.9, "at 17° from the normal to the bc plane": 2.4, "at 17° from c": 2.5}, "electron_density_of_states_mass_mₑ": 4.1, "effective_density_of_conduction_states_at_300_K_per_cm3": 2e+20, "conduction_bottom_at": "near k = (1, 0.26, −1)", "distance_to_the_next_conduction_band_eV": 0.0, "hole_mass_mₑ": 3.5, "hole_masses_by_direction_mₑ": {"along b": 2.3, "normal to the bc plane": 4.8, "along c": 5.0}, "hole_density_of_states_mass_mₑ": 4.3, "effective_density_of_valence_states_at_300_K_per_cm3": 2.2e+20, "valence_top_at": "near k = (0, 0.5, 0.48)", "distance_to_the_next_valence_band_eV": 0.0}, "structure": {"cell": {"a": 22.137, "b": 3.833, "c": 15.653, "beta": 135}, "sites": [["Nb", "2a", 0, 0, 0], ["Nb", "4c", 0.1091, 0.9504, 0.891], ["Nb", "4c", 0.1134, 0.9526, 0.4427], ["Nb", "4c", 0.1707, 0.4612, 0.7841], ["Nb", "4c", 0.2182, 0.9632, 0.3273], ["P", "2b", 0, 0.207, 0.5], ["O", "2a", 0, 0.4699, 0], ["O", "4c", 0.0108, 0.9468, 0.2911], ["O", "4c", 0.0505, 0.4257, 0.6156], ["O", "4c", 0.0529, 0.9592, 0.9369], ["O", "4c", 0.065, 0.9882, 0.5145], ["O", "4c", 0.1126, 0.4483, 0.8609], ["O", "4c", 0.116, 0.9632, 0.1689], ["O", "4c", 0.1447, 0.4664, 0.4894], ["O", "4c", 0.1554, 0.9476, 0.8001], ["O", "4c", 0.1755, 0.9743, 0.3957], ["O", "4c", 0.2196, 0.4667, 0.7304], ["O", "4c", 0.2201, 0.9391, 0.0447], ["O", "4c", 0.2482, 0.9657, 0.6356]], "relaxed_in": "r²SCAN", "starting_structure": "a calculated one from the Materials Project"}, "ground_state": {"method": "r²SCAN", "program": "dft", "energy_above_hull_meV_per_atom": 0, "magnetic_order": "none"}, "notes_on_the_results": {"notes": ["The conduction band comes within 0.02 eV of its bottom at the zone-boundary point k = (0, 0, 0.5) too.", "HSE06 puts the conduction bottom near k = (1, 0.25, 0), so the electrons' masses may differ from these."]}, "run_times": {"this_property": ["r²SCAN single point with band energies, 6 runs (35 atoms, 24 k-points): from 21 s (bands at 22 k-points) to 2.7 min (bands at 320 k-points) on 16 vCPUs (AMD EPYC), summing to 10 min.", "r²SCAN single point with band energies (35 atoms, 24 k-points, bands at 2 k-points): 33 s on 4 vCPUs (AMD EPYC).", "BoltzTraP2, band interpolation and Boltzmann transport (35 atoms, 12 bands, 558 irreducible k-points): 20 s on 4 vCPUs (AMD EPYC).", "Together these used 2.8 vCPU-hours."]}}